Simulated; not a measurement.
{"formula": "Cs3NiCl5", "space_group": "P-1", "property": "altermagnetism and spin splitting", "method": {"name": "r²SCAN+U+rVV10 (U = 2.4 eV on Ni)", "program": "dft", "known_error": "Its classing of a given order agreed with a second analysis for all 137 antiferromagnets in our tests, so it is as sure as the calculated order and structure."}, "notes": ["These values belong to the calculated collinear order, which may well not be the real one, and another order would have others.", "The remaining notes are on the crystal's structure and ground state.", "In our tests on five chlorides and bromides, the gap in r²SCAN with a U was up to 1.5 eV too narrow.", "r²SCAN+U+rVV10 can choose the wrong magnetic order, or give one to a crystal that really has none."], "caution": "The crystal's structure or ground state is in some doubt; see the notes after the results.", "structure": {"cell": {"a": 9.071, "b": 9.077, "c": 9.595, "alpha": 62.69, "beta": 61.83, "gamma": 89.97}, "sites": [["Cs", "2i", 0.1542, 0.6522, 0.017], ["Cs", "2i", 0.2446, 0.2502, 0.5], ["Cs", "2i", 0.3294, 0.1531, 0.0155], ["Ni", "2i", 0.276, 0.7513, 0.4997], ["Cl", "1a", 0, 0, 0], ["Cl", "1e", 0.5, 0.5, 0], ["Cl", "2i", 0.0347, 0.8028, 0.6763], ["Cl", "2i", 0.2106, 0.6974, 0.3246], ["Cl", "2i", 0.2982, 0.5039, 0.6948], ["Cl", "2i", 0.4943, 0.9977, 0.3042]], "relaxed_in": "r²SCAN+U+rVV10 (U = 2.4 eV on Ni)", "starting_structure": "a measured one from the Crystallography Open Database"}, "values": {"is_altermagnet": false, "largest_spin_moment_within_a_sphere_μB": 1.68}, "ground_state": {"method": "r²SCAN+U+rVV10", "program": "dft", "energy_above_hull_meV_per_atom": 49, "magnetic_order": "antiferromagnetic", "kind_of_order_is_decided_in_this_method": false}, "notes_on_the_results": {"notes": ["In the calculated order, spins are opposed in all of the Ni–Ni pairs at 6.08 Å and in all at 6.11 Å. The real crystal's pattern can be another.", "It isn't an altermagnet, since an inversion takes one spin's atoms to the other's, which makes the two spins' bands the same at every k-point. None of the orders that were searched is one.", "The remaining notes are on the crystal's structure and ground state.", "The crystal's structure is within 0.1 Å of space group C2/c.", "The crystal's relaxation began in space group I4/mcm with 18 atoms in the primitive cell, and didn't keep that symmetry.", "The magnetic order is undecided, since the lowest states are too close to rank with confidence.", "The gap depends on the order: in r²SCAN+U+rVV10 and on the same k-points, another state, with a net moment of 2.0 μB per formula unit, has a gap that is 0.07 eV narrower."]}}